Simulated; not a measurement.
{"formula": "RbBeAs", "space_group": "C2/m", "property": "orbital make-up of the electronic states", "method": {"name": "r²SCAN+rVV10, with Löwdin's projections of the states", "program": "our DFT code", "known_error": "In our tests on 61 crystals, our DFT code and VASP agreed within 0.05 eV on a centre and 1 point on a share nine times in ten, but another choice of orbitals often changes a share by 10 to 60% of itself, and typically moves a centre by 0.1 eV, or by 0.3 for an early metal's d and 0.7 for a metal's p."}, "notes": ["Our DFT code projects the states on free atoms' orbitals, made orthogonal by Löwdin's method, and our own script averages over energy, so counts and shares are approximate.", "A shell's centre is the mean energy of the middle 80% of its filled states, over all its element's atoms, and its marks are the means around their 10% and 90% points. Its count includes its share of the bonds, so a formally empty shell has one too.", "Energies are from the valence-band top, and states are counted down to −17 eV. A shell may have gaps between its marks, so its centre is a mean and needn't be a level. Weight in a distant band can pull a mark far out, and the centre too.", "The shares of the highest filled and the lowest empty state are means over any states that are degenerate with them. Those within 0.3 eV can differ, since a flatter band nearby can outweigh that state.", "These states are calculated without spin–orbit coupling, which would split Rb 4p.", "The remaining notes are on the crystal's structure and ground state.", "The gap in r²SCAN+rVV10 is typically 20 to 30% too narrow, by our tests."], "caution": "Some of these results are doubtful; see the notes after them.", "values": {"filled_shells": {"Rb 4p": {"electrons_per_atom": 6.0, "centre_eV": -11.8, "lower_mark_eV": -12.1, "upper_mark_eV": -11.4}, "As 4s": {"electrons_per_atom": 1.4, "centre_eV": -9.85, "lower_mark_eV": -11.3, "upper_mark_eV": -4.3}, "As 4p": {"electrons_per_atom": 4.0, "centre_eV": -1.92, "lower_mark_eV": -4.1, "upper_mark_eV": -0.6}}, "shares_within_0.3_eV_of_the_valence_band_top_percent": {"As 4p": 81, "the rest": 19}, "shares_within_0.3_eV_of_the_conduction_band_bottom_percent": {"As 4p": 7, "As 4s": 2, "the rest": 91}, "shares_of_the_highest_filled_state_percent": {"As 4p": 83, "the rest": 17}, "shares_of_the_lowest_empty_state_percent": {"As 4s": 21, "As 4p": 1, "the rest": 78}}, "structure": {"cell": {"a": 13.429, "b": 3.836, "c": 6.282, "beta": 105.46}, "sites": [["Rb", "4i", 0.0902, 0, 0.3089], ["Be", "4i", 0.2163, 0, 0.9182], ["As", "4i", 0.3603, 0, 0.1987]], "relaxed_in": "r²SCAN+rVV10", "starting_structure": "a calculated one from the Open Quantum Materials Database"}, "ground_state": {"method": "r²SCAN+rVV10", "program": "our DFT code", "energy_above_hull_meV_per_atom": 0, "magnetic_order": "none"}, "notes_on_the_results": {"notes": ["The highest energy at which Rb 4p holds most of the states is −11.50 eV, and the next band begins 0.15 eV above that.", "The rest of the states lies in shells that aren't named, such as most elements' outer s, or in no orbital, as between the atoms. At the conduction-band bottom it is so large that the named shells are a poor description. Most metals' empty p shells aren't projected on, so their neighbours' counts and shares take in part of that weight."]}, "run_times": {"this_property": ["Our DFT code, r²SCAN+rVV10 single point with density of states (6 atoms, 196 k-points, 2,025-point k-mesh for the density of states): 13 s on 16 vCPUs (AMD EPYC)."]}}